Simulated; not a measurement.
{"formula": "Ni5Zn2Sb", "space_group": "I4/mmm", "property": "electric field gradients and quadrupole couplings", "method": {"name": "r²SCAN", "program": "our DFT code", "known_error": "In our tests on 74 crystals, 83 quadrupole couplings of various elements lay typically 10% from the measured ones, and within 25% four times in five, though small ones can be far off."}, "notes": ["The gradients are for atoms at rest. Vzz is the tensor's principal value of largest size. A coupling is the size of eQVzz/h, for the isotope's tabulated quadrupole moment Q (Stone, IAEA, INDC(NDS)-0833, 2021). A site's number counts its element's sites in the structure's order.", "Spin–orbit coupling is left out, which can move the gradients at and beside Sb. In our tests it moved some heavy elements' by next to nothing, and Bi's in Bi₂Se₃ by over half."], "caution": "Some of these results are doubtful; see the notes after them.", "structure": {"cell": {"a": 3.724, "c": 13.932}, "sites": [["Ni", "2a", 0, 0, 0], ["Ni", "8g", 0, 0.5, 0.1295], ["Zn", "4e", 0, 0, 0.2465], ["Sb", "2b", 0, 0, 0.5]], "relaxed_in": "r²SCAN", "starting_structure": "a calculated one from the Alexandria database"}, "values": {"sites": {"Ni1": {"Vzz_1e21_V_per_m2": -5.65, "asymmetry": 0.0, "isotope": "61Ni", "quadrupole_coupling_size_MHz": 22.1, "highest_NQR_line_MHz": 11.1}, "Ni2": {"Vzz_1e21_V_per_m2": -4.05, "asymmetry": 0.12, "isotope": "61Ni", "quadrupole_coupling_size_MHz": 15.9, "highest_NQR_line_MHz": 7.95}, "Zn": {"Vzz_1e21_V_per_m2": -1.5, "asymmetry": 0.0, "isotope": "67Zn", "quadrupole_coupling_size_MHz": 4.44, "highest_NQR_line_MHz": 1.33}, "Sb": {"Vzz_1e21_V_per_m2": 1.21, "asymmetry": 0.0, "Vzz_axis": "along c", "isotope": "121Sb", "quadrupole_coupling_size_MHz": 15.9, "highest_NQR_line_MHz": 4.77}}}, "ground_state": {"method": "r²SCAN", "program": "our DFT code", "energy_above_hull_meV_per_atom": 27, "magnetic_order": "none"}, "notes_on_the_results": {"notes": ["By Löwdin's projections, Sb's p orbital along the axis of Vzz holds 1.23 electrons, and the two across it 1.23 each on average. These counts move charge from anions to cations, so they compare only between sites with like neighbours, and to about 0.03 electron. In our tests an imbalance of under 0.2 electron followed the gradient poorly.", "The gradient at Ni1 and Ni2 is less sure than the known error says. In our repeats of gradients over 0.3 × 10²¹ V/m² that passed our other checks, our DFT code's and VASP's sizes differed by over a quarter at 17 of 48 sites of Ni and 12 of 44 of Ir, against 4% of all others.", "At Ni1, Ni2 and Zn, a coarser mesh of k-points may change the gradient by up to a quarter, or by 0.04 × 10²¹ V/m² where it is small."]}, "run_times": {"this_property": ["Our DFT code, r²SCAN single point with electric field gradients (8 atoms, 4,096 k-points): 22 s on 16 vCPUs (AMD EPYC).", "Our DFT code, r²SCAN single point with electric field gradients (8 atoms, 1,944 k-points): 33 s on 4 vCPUs (AMD EPYC).", "Our DFT code, r²SCAN single point (8 atoms, 1,125 k-points): 26 s on 4 vCPUs (AMD EPYC).", "Together these used 9.8 vCPU-minutes."]}}